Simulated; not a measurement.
{"formula": "Ag5Au6Sb", "space_group": "Immm", "property": "relaxed structure and formation energy", "method": {"name": "r²SCAN", "program": "dft", "known_error": "On alloys and other crystals with few anions or none in our tests, it missed measured formation enthalpies by 0.05 eV per atom and volumes by 1.5% on average. Its competing phases and elements may have used any of our builds. Put on one zero, their energies agreed within 0.13 meV per atom in nine of ten, but about one magnetic run in fifty ended in another state."}, "notes": ["A learned potential took the relaxation's first steps, and DFT finished it. No distortion of lower symmetry was looked for, except any that an order of spins or orbitals brings, so the crystal may be unstable against one.", "The values with spin–orbit coupling rest on a further run, with no atom moved. All the others leave it out.", "The hull is built from a list of measured and predicted phases of these elements, in the same method. Most of those were relaxed by a learned potential and then loosely by DFT, which in a few left the potential's cell as it was.", "In our tests the cohesive energies of 22 transition metals missed by 0.4 eV per atom on average, and a compound carries its elements' errors in proportion.", "The states at the Fermi level are averaged over about 0.1 eV.", "A label such as Ag1 counts that element's sites, in the structure's order.", "The formation energy is relative to fcc Ag, fcc Au and rhombohedral Sb.", "Our list of phases has no other structure of this formula, so none was compared."], "structure": {"cell": {"a": 4.179, "b": 8.263, "c": 12.535}, "sites": [["Ag", "2a", 0, 0, 0], ["Ag", "4i", 0, 0, 0.3267], ["Ag", "4j", 0.5, 0, 0.1646], ["Au", "4h", 0, 0.2559, 0.5], ["Au", "8l", 0, 0.2474, 0.1688], ["Sb", "2d", 0.5, 0, 0.5]], "relaxed_in": "r²SCAN", "before_relaxation": {"source": "a calculated one from the Alexandria database", "space_group": "Immm", "cell": {"a": 4.213, "b": 8.323, "c": 12.704}, "sites": [["Ag", "2a", 0, 0, 0], ["Ag", "4i", 0, 0, 0.3275], ["Ag", "4j", 0.5, 0, 0.1646], ["Au", "4h", 0, 0.2542, 0.5], ["Au", "8l", 0, 0.248, 0.1685], ["Sb", "2d", 0.5, 0, 0.5]]}}, "values": {"formation_energy_eV_per_atom": -0.027, "energy_above_hull_meV_per_atom": 47, "cohesive_energy_eV_per_atom": 3.15, "band_gap_eV": 0.0, "states_at_fermi_level_per_eV_per_atom": 0.26, "unenhanced_sommerfeld_coefficient_mJ_per_K2_per_mol_of_atoms": 0.6, "density_g_per_cm3": 14.14, "volume_Å3_per_atom": 18.03, "magnetic_order": "none", "formation_energy_with_spin_orbit_eV_per_atom": -0.021, "band_gap_with_spin_orbit_eV": 0.0, "states_at_fermi_level_with_spin_orbit_per_eV_per_atom": 0.27, "dimensions_of_bonding": 3, "is_polar": false, "nearest_neighbours_Å": {"Ag–Au": 2.85, "Au–Sb": 2.97}, "neighbours": {"Ag1": "8 Au (4 at 2.90 and 4 at 2.94 Å) and 4 Ag at 2.94 Å [cuboctahedron]", "Ag2": "8 Au (2 at 2.85, 4 at 2.95 and 2 at 3.03 Å), 2 Ag at 2.91 Å and 2 Sb at 3.01 Å [cuboctahedron]", "Ag3": "8 Au (2 at 2.89, 4 at 2.92 and 2 at 2.95 Å) and 4 Ag (2 at 2.91 and 2 at 2.94 Å) [cuboctahedron]", "Au1": "6 Ag (2 at 2.89, 2 at 2.90 and 2 at 3.03 Å), 2 Sb at 2.97 Å and 4 Au at 2.97 Å [cuboctahedron]", "Au2": "7 Ag at 2.85 to 2.95 Å, 4 Au (2 at 2.92 and 2 at 2.97 Å) and 1 Sb at 2.97 Å [cuboctahedron]", "Sb": "8 Au at 2.97 Å and 4 Ag at 3.01 Å [cuboctahedron]"}, "lowest_mixture_of_other_formulas": [{"formula": "AgAu", "space_group": "P4/mmm", "share_of_atoms": 0.667, "formation_energy_eV_per_atom": -0.079, "structure_is_by_analogy": true}, {"formula": "Ag2Au3", "space_group": "P4/m", "share_of_atoms": 0.208, "formation_energy_eV_per_atom": -0.071, "structure_is_from": "OQMD"}, {"formula": "AuSb2", "space_group": "Pa-3", "share_of_atoms": 0.125, "formation_energy_eV_per_atom": -0.059, "structure_is_from": "the Materials Project"}], "energy_above_that_mixture_meV_per_atom": 47}, "notes_on_the_results": {"notes": ["No lower state came from starting with parallel spins."]}, "run_times": {"relaxation_and_ground_state": ["The learned potential PET-MAD, first guess at the structure, which DFT may not use (12 atoms): 15 s on 4 vCPUs (AMD EPYC).", "r²SCAN single point, 5 runs (12 atoms): from 21 s (144 k-points, light settings) to 55 s (400 k-points) on 4 vCPUs (Intel Xeon), summing to 2.8 min.", "r²SCAN relaxation, 2 runs (12 atoms): 12 s (189 k-points, 6 steps) and 26 s (400 k-points, 5 steps) on 16 vCPUs (Intel Xeon).", "r²SCAN single point with band energies (12 atoms, 288 k-points, bands at 193 k-points): 24 s on 16 vCPUs (Intel Xeon).", "r²SCAN single point with density of states (12 atoms, 128 k-points, 1,024-point k-mesh for the density of states): 36 s on 16 vCPUs (Intel Xeon).", "r²SCAN+SOC single point with density of states (12 atoms, 128 k-points, 1,024-point k-mesh for the density of states): 59 s on 16 vCPUs (AMD EPYC).", "Together these used 54 vCPU-minutes."]}}